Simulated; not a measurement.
{"formula": "Hf4SiC2Sb", "space_group": "P-6m2", "property": "optical response and colour of a metal", "method": {"name": "r²SCAN", "program": "dft", "known_error": "In our tests on 21 metals, its reflectance near 633 nm missed the measured one by 4 percentage points in the median, but by 19 to 28 in copper, TiN and AuAl₂, and in an earlier test by 38 in VN."}, "notes": ["The spectrum is that of independent particles, without local fields or spin–orbit coupling. The free electrons' damping isn't calculated, but taken as 0.1 eV. The transitions between bands are smeared by 0.1 eV, and their lifetimes, which would smooth peaks and dips, are left out.", "A reflectance is a flat surface's at normal incidence, and the colour is that of its mirror reflection in daylight. They and ε are means over polarisations. The film is free-standing and has that mean ε, and the sunlight is AM1.5G. The sphere is far smaller than the wavelength, and a value for a range is a mean over photon energy.", "The lowest plasmon is taken as the first energy at which ε₁ rises through zero with an ε₂ under 2, or under 5 if that zero is sharp. The strongest peak of energy loss can lie far higher. Over 8 eV ε₁ often grazes zero, so the plasmon can be many eV wide, and another zero could have counted. Its energy hasn't been tested against measurement."], "values": {"unscreened_plasma_energy_of_free_electrons_eV": 4.9, "least_unscreened_plasma_energy_over_polarisations_eV": 3.51, "polarisation_of_plasmon_and_onset": "across c", "lowest_plasmon_eV": 19.73, "interband_onset_eV": null, "reflectance_percent": {"450 nm": 50, "550 nm": 49, "633 nm": 52, "650 nm": 53}, "permittivity_at_633_nm": {"ε1": -0.81, "ε2": 17}, "interband_ε2": {"0.5 eV": 59, "0.75 eV": 35, "1 eV": 25, "1.25 eV": 22, "1.5 eV": 21, "2 eV": 17, "3 eV": 12, "5 eV": 9.0}, "plasmonic_quality_−ε1/ε2_at_633_nm": 0.05, "colour_CIELAB": {"L*": 76, "a*": 2, "b*": 0, "C*": 2}, "sunlight_absorbed_by_an_opaque_piece_percent": 43, "daylight_through_a_10_nm_film_percent": 28, "width_of_hyperbolic_range_eV": 0.0, "absorption_of_a_small_sphere_in_water_um2_per_um3": {"400 to 700 nm": 15, "700 to 1350 nm": 6.4}, "mean_interband_ε2_from_800_to_2500_nm": 30}, "structure": {"cell": {"a": 3.337, "c": 13.559}, "sites": [["Hf", "2g", 0, 0, 0.3326], ["Hf", "2h", "1/3", "2/3", 0.1497], ["Si", "1a", 0, 0, 0], ["C", "2i", "2/3", "1/3", 0.2423], ["Sb", "1d", "1/3", "2/3", 0.5]], "relaxed_in": "r²SCAN", "starting_structure": "a calculated one from the Open Quantum Materials Database"}, "ground_state": {"method": "r²SCAN", "program": "dft", "energy_above_hull_meV_per_atom": 92, "magnetic_order": "none"}, "notes_on_the_results": {"notes": ["The free electrons' plasma energy is 4.90 eV (5.5 across c and 3.5 along c). The plasmon is given for light polarised across c, where the crystal conducts best. That polarisation's ε₁ first rises through zero at 4.06 eV, but with an ε₂ of 9.2 that is too damped to count as a plasmon. The lowest zero that is sharp, or has little loss, is the plasmon at 19.73 eV.", "For light polarised across c, the ε₂ of the transitions between bands is already over 1 at 0.3 eV, the lowest energy that is looked at, so no onset is given. A clear window, in which it stays under 1 just above the plasmon, is looked for only where the plasmon lies under 5 eV.", "At 633 nm, by axis, ε is −4.2 + 20i across c and 6.0 + 12i along c. Depending on the polarisation, it reflects 58% across c and 40% along c, a contrast of 18 points.", "The absorption of a small sphere of it in water has no strong, clear peak between 0.5 and 5 eV, but rises to 52 μm² per μm³ by 5 eV. The sphere's plasmon needs ε₁ near −3.5 and a small ε₂.", "From 1.32 eV to 4.05 eV, ε₁ is negative for one polarisation and positive for another, and that is the widest of several such stretches. But to count as hyperbolic it has to be larger in size than ε₂ in both, and no such range is 0.05 eV wide. Within that stretch it comes nearest at 2.72 eV, where ε is −3.6 + 15i across c and 6.9 + 15i along c."]}, "run_times": {"this_property": ["r²SCAN single point with independent-particle optics (8 atoms, 676 k-points, 127 bands, k·p interpolation between the k-points): 3.3 min on 4 vCPUs (Intel Xeon)."]}}